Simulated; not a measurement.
{"formula": "Mg2InVO6", "space_group": "R3", "property": "elastic stiffness", "method": {"name": "r²SCAN, from the stresses under strains of about 1% with the atoms relaxed, at 0 K", "program": "dft", "known_error": "In our tests of r²SCAN on semiconductors and insulators without moments, the bulk modulus was typically 6% from the measured one (167 crystals), and the shear modulus 4%, mostly too high (57)."}, "notes": ["The constants are the independent ones, in Voigt's notation, with x along a and y in the plane of a and b.", "The first three moduli are a polycrystal's, as Hill's means of Reuss's and Voigt's bounds, and they give the sound speeds and the Debye temperature. The hydrostatic bulk modulus is a single crystal's, in the limit of zero pressure. The minimum conductivity is Cahill's estimate of what vibrations alone would carry in the same solid fully disordered, at high temperature, and isn't the crystal's.", "An elastically stable crystal can still have unstable vibrations.", "The remaining notes are on the crystal's structure and ground state.", "In our tests on thirteen oxides of pentavalent V, the gap in r²SCAN was from 13% narrower than the measured one to 30% wider, and more often wider."], "structure": {"cell": {"a": 5.16, "c": 13.819}, "sites": [["Mg", "3a", 0, 0, 0], ["Mg", "3a", 0, 0, 0.4955], ["In", "3a", 0, 0, 0.7158], ["V", "3a", 0, 0, 0.2069], ["O", "9b", 0.0104, 0.3711, 0.9304], ["O", "9b", 0.0117, 0.7209, 0.1054]], "relaxed_in": "r²SCAN", "starting_structure": "a calculated one from the Alexandria database"}, "values": {"bulk_modulus_GPa": 154, "shear_modulus_GPa": 70.7, "young_modulus_GPa": 184, "poisson_ratio": 0.3, "elastically_stable": true, "elastic_constants_GPa": {"C11": 277, "C12": 119, "C13": 85.1, "C33": 261, "C44": 58.2, "C14": 16.5, "C15": -7.2}, "density_g_per_cm3": 4.85, "hydrostatic_bulk_modulus_GPa": 154, "bulk_modulus_bounds_GPa": [154, 155], "shear_modulus_bounds_GPa": [67.1, 74.3], "universal_anisotropy_index": 0.54, "bulk_over_shear_modulus": 2.18, "young_moduli_along_x_y_z_GPa": [206, 206, 225], "linear_compressibilities_along_x_y_z_per_TPa": [1.98, 1.98, 2.54], "longitudinal_sound_speed_km_per_s": 7.16, "transverse_sound_speed_km_per_s": 3.82, "mean_sound_speed_km_per_s": 4.26, "debye_temperature_K": 578, "minimum_lattice_thermal_conductivity_W_per_m_K": 1.7}, "ground_state": {"method": "r²SCAN", "program": "dft", "energy_above_hull_meV_per_atom": 102, "magnetic_order": "none"}, "run_times": {"this_property": ["r²SCAN relaxation in a fixed cell for the elastic constants, 5 runs (10 atoms, 6×6×6 k-mesh): from 7 s (2 steps) to 24 s (5 steps) on 16 vCPUs (AMD EPYC), summing to 95 s."]}}